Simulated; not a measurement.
{"formula": "Zr2Ni2GaBi", "space_group": "I-42d", "property": "elastic stiffness", "method": {"name": "r²SCAN, from the stresses under strains of about 1% with the atoms relaxed, at 0 K", "program": "dft", "known_error": "In our tests of r²SCAN on semiconductors and insulators without moments, the bulk modulus was typically 6% from the measured one (167 crystals), and the shear modulus 4%, mostly too high (57)."}, "notes": ["The constants are the independent ones, in Voigt's notation, with x along a and y in the plane of a and b.", "The first three moduli are a polycrystal's, as Hill's means of Reuss's and Voigt's bounds, and they give the sound speeds and the Debye temperature. The hydrostatic bulk modulus is a single crystal's, in the limit of zero pressure. The minimum conductivity is Cahill's estimate of what vibrations alone would carry in the same solid fully disordered, at high temperature, and isn't the crystal's.", "An elastically stable crystal can still have unstable vibrations.", "The values leave out spin–orbit coupling.", "The remaining notes are on the crystal's structure and ground state.", "In an intermetallic compound, boride, carbide or silicide of a transition metal, the gap in r²SCAN can be too wide as well as too narrow."], "structure": {"cell": {"a": 6.074, "c": 12.105}, "sites": [["Zr", "8c", 0, 0, 0.2413], ["Ni", "8d", 0.2399, 0.25, 0.125], ["Ga", "4a", 0, 0, 0], ["Bi", "4b", 0, 0, 0.5]], "relaxed_in": "r²SCAN", "starting_structure": "a calculated one from the Open Quantum Materials Database"}, "values": {"bulk_modulus_GPa": 127, "shear_modulus_GPa": 74.4, "young_modulus_GPa": 187, "poisson_ratio": 0.25, "elastically_stable": true, "elastic_constants_GPa": {"C11": 238, "C12": 73.0, "C13": 70.7, "C33": 235, "C44": 68.9, "C66": 69.9}, "density_g_per_cm3": 8.61, "hydrostatic_bulk_modulus_GPa": 127, "bulk_modulus_bounds_GPa": [127, 127], "shear_modulus_bounds_GPa": [74.1, 74.7], "universal_anisotropy_index": 0.04, "bulk_over_shear_modulus": 1.7, "young_moduli_along_x_y_z_GPa": [205, 205, 202], "linear_compressibilities_along_x_y_z_per_TPa": [2.6, 2.6, 2.7], "longitudinal_sound_speed_km_per_s": 5.12, "transverse_sound_speed_km_per_s": 2.94, "mean_sound_speed_km_per_s": 3.27, "debye_temperature_K": 367, "minimum_lattice_thermal_conductivity_W_per_m_K": 0.87}, "ground_state": {"method": "r²SCAN", "program": "dft", "energy_above_hull_meV_per_atom": 0, "magnetic_order": "none"}, "run_times": {"this_property": ["r²SCAN relaxation in a fixed cell for the elastic constants, 4 runs (12 atoms, 245 k-points, 4 steps): 29 to 38 s each on 16 vCPUs (AMD EPYC), summing to 2.2 min."]}}